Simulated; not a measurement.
{"material": "amorphous Zn₇₉Al₂₁ oxide", "family": "amorphous oxide semiconductors", "design": {"base": "Zn", "second": "Al", "second_percent": 21, "third": null, "third_percent": 0, "fourth": null, "fourth_percent": 0}, "nominal_atomic_percent": {"Al": 9.98, "O": 52.49, "Zn": 37.53}, "method": "One cell of this glass, which learned potentials quenched from the melt and DFT then relaxed. One cell's values scatter about the glass's. Springs kept the hot anions from pairing. So fast a quench leaves more disorder than a real glass has, and the composition may really crystallise or unmix. VASP then calculated the cells in r²SCAN+rVV10 at one k-point, without spin. A cell counts as relaxed if no force is over 0.15 eV/Å. A learned potential proposes how the ions follow a strain or a field, and directions in which it slides are pinned. That can leave one cell's modulus a fifth too high. The moduli are Voigt's averages, an upper bound. Neighbours are counted within 1.32 times the cation's usual distance to its three nearest anions, and their means are over the cations. The mean bond length averages each kind of bond's median. The formation energy is from the elements' crystals and molecules, whose runs had their own cutoff and k-meshes, with no correction. The electrons' responses are plain r²SCAN's. ε∞ is from our DFT code, by perturbation theory on a 3×3×3 mesh, with the cells as VASP had relaxed them. The ions' part of κ is VASP's, with Born charges from a finite field at one k-point. The spectrum is VASP's, of independent electrons on a 3×3×3 mesh, with the empty bands raised by HSE06's shift. Tauc's line is fitted where α is 30,000 to 200,000 per cm, and no gap is given where it ends well below the cells' lowest transitions. The index is at 633 nm, from our DFT code's ε∞, with that spectrum's dispersion.", "check_against_measurements": {"summary": "Against measurements on dense films and bulk glasses of oxides and oxynitrides, this method's mean error, and its root-mean-square error in a change, were: density 1% low and 5% (45 cases); Young's modulus 18% low and 21% (29 cases); index 1% high and 3% (34 cases); dielectric constant κ 3% low and 37% (76 cases); Tauc gap 13% low and 23% (31 cases, and 1 with no value). Over amorphous materials of all sorts, they were 1% high and 2% for 50 bond lengths, and 1% high and 13% for 53 coordination numbers. No formation energy or thermal conductivity was compared. Those cases had ε∞ from VASP's finite field at one k-point, so the index and κ with our DFT code's ε∞ haven't been compared with measurements.", "properties": {"density": {"bar": "met", "least_change_taken_as_resolved": "12%"}, "Young's modulus": {"bar": "missed, with an error in a change of 21% (23% among films), against a bar of 11% and 64% for predicting no change", "least_change_taken_as_resolved": "26%"}, "refractive index": {"bar": "missed, with an error in a change of 4.1% among films, against a bar of 3.5% and 19% for predicting no change", "least_change_taken_as_resolved": "7%"}, "dielectric constant κ": {"bar": "missed, with an error in a change of 37% (45% among films), against a bar of 15% and 90% for predicting no change", "least_change_taken_as_resolved": "57%"}, "mean bond length": {"bar": "missed, with an error in a change of 2.7% among films, against a bar of 2% and 22% for predicting no change", "least_change_taken_as_resolved": "4%"}, "mean coordination number": {"bar": "missed, with an error in a change of 13% (15% among films), against a bar of 10% and 69% for predicting no change", "least_change_taken_as_resolved": "17%"}}}, "atoms_in_the_cell": {"Al": 10, "O": 53, "Zn": 38}, "density_g_per_cm3": 4.966, "youngs_modulus_gpa": 99.134, "mean_coordination": 4.104, "mean_bond_length_angstrom": 1.928, "formation_energy_ev_per_atom": -1.954, "static_dielectric_constant": 11.104, "refractive_index": 1.98, "bulk_modulus_gpa": 101.1, "shear_modulus_gpa": 37.085, "electronic_dielectric_constant": 3.752, "hse06_gap_between_levels_at_gamma_ev": 2.779, "failures": [], "structure_from_the_learned_potential": {"cubic_cell_side_angstrom": 10.673, "positions_angstrom": {"Al": [[6.259, 5.758, 3.607], [6.045, 4.184, 8.178], [6.429, 8.666, 3.863], [5.149, 8.622, 6.989], [9.708, 4.786, 0.856], [6.592, 5.311, 0.351], [2.006, 4.941, 0.333], [6.809, 10.259, 0.874], [8.933, 7.631, 4.526], [2.615, 1.213, 7.861]], "O": [[7.498, 5.119, 7.742], [2.097, 5.467, 9.379], [10.002, 3.785, 5.377], [6.034, 2.907, 6.959], [2.48, 0.099, 0.546], [3.915, 7.379, 6.949], [8.28, 5.73, 0.49], [1.568, 10.533, 8.351], [9.134, 9.853, 8.195], [4.292, 9.791, 8.039], [3.178, 1.058, 6.209], [9.721, 3.436, 2.099], [6.003, 5.104, 1.99], [9.507, 6.587, 5.758], [10.129, 6.897, 8.755], [2.379, 7.016, 4.207], [10.178, 7.934, 3.332], [6.638, 8.206, 7.808], [9.0, 2.138, 7.765], [8.239, 9.238, 4.957], [8.06, 9.045, 0.353], [5.141, 7.589, 3.034], [6.74, 0.664, 9.934], [4.727, 5.097, 4.405], [5.343, 9.249, 0.354], [7.298, 4.5, 4.473], [2.249, 9.695, 3.79], [7.399, 1.35, 1.524], [1.446, 2.607, 7.881], [0.999, 8.475, 6.496], [8.189, 1.636, 4.564], [0.554, 5.716, 1.119], [5.603, 6.596, 10.28], [7.365, 7.119, 3.918], [1.748, 5.361, 6.471], [10.143, 0.036, 2.474], [5.223, 1.805, 4.252], [4.483, 2.675, 1.449], [4.423, 4.829, 7.963], [6.521, 0.283, 6.844], [0.181, 8.711, 0.152], [0.102, 0.618, 5.645], [2.823, 7.994, 9.562], [6.335, 3.91, 9.951], [1.737, 3.202, 0.451], [5.265, 9.123, 5.22], [1.943, 1.581, 3.157], [3.851, 1.663, 9.038], [10.132, 1.13, 10.341], [3.225, 5.835, 1.302], [2.011, 4.33, 3.347], [6.65, 9.925, 2.686], [9.91, 4.102, 9.951]], "Zn": [[2.529, 8.737, 7.707], [9.342, 1.494, 1.394], [3.436, 6.044, 5.622], [0.327, 6.679, 7.0], [5.612, 3.543, 5.221], [10.493, 2.344, 6.607], [0.993, 8.358, 4.558], [6.787, 1.092, 3.359], [9.407, 0.107, 4.311], [6.179, 2.355, 0.368], [3.692, 8.449, 3.96], [7.798, 9.451, 6.856], [9.297, 8.486, 9.556], [4.679, 7.356, 1.179], [1.882, 0.627, 4.896], [3.95, 6.453, 8.922], [6.515, 8.247, 9.713], [8.553, 0.872, 9.133], [5.479, 0.714, 8.464], [0.323, 2.67, 9.505], [3.685, 9.65, 10.109], [4.106, 4.494, 2.45], [9.658, 8.887, 1.694], [1.672, 6.195, 2.675], [8.419, 5.032, 6.069], [1.471, 10.557, 2.205], [1.063, 7.184, 9.93], [8.891, 5.377, 8.979], [8.79, 3.361, 3.859], [3.78, 1.884, 3.059], [7.632, 1.869, 6.479], [3.194, 1.923, 0.16], [1.036, 4.478, 4.954], [1.008, 3.03, 2.317], [2.551, 4.257, 7.897], [4.954, 0.524, 5.731], [0.048, 10.058, 7.155], [0.821, 10.413, 10.161]]}}, "structure_relaxed_by_dft": {"cubic_cell_side_angstrom": 10.64, "positions_angstrom": {"Al": [[6.218, 5.746, 3.588], [6.016, 4.16, 8.145], [6.432, 8.623, 3.857], [5.146, 8.589, 6.978], [9.661, 4.786, 0.837], [6.547, 5.294, 0.344], [2.003, 4.932, 0.33], [6.784, 10.222, 0.88], [8.925, 7.585, 4.504], [2.617, 1.212, 7.834]], "O": [[7.457, 5.101, 7.706], [2.101, 5.448, 9.341], [9.97, 3.783, 5.335], [6.013, 2.857, 6.954], [2.488, 0.112, 0.559], [3.894, 7.368, 6.931], [8.235, 5.732, 0.465], [1.573, 10.509, 8.337], [9.11, 9.828, 8.186], [4.307, 9.764, 8.027], [3.189, 1.035, 6.192], [9.677, 3.44, 2.077], [5.968, 5.071, 1.979], [9.493, 6.557, 5.75], [10.095, 6.878, 8.742], [2.362, 6.985, 4.202], [10.181, 7.868, 3.313], [6.634, 8.153, 7.789], [8.993, 2.15, 7.747], [8.228, 9.191, 4.927], [8.031, 9.003, 0.365], [5.144, 7.528, 3.041], [6.71, 0.65, 9.91], [4.702, 5.073, 4.407], [5.317, 9.214, 0.378], [7.257, 4.478, 4.456], [2.267, 9.666, 3.776], [7.371, 1.344, 1.523], [1.444, 2.592, 7.839], [0.99, 8.458, 6.496], [8.167, 1.634, 4.54], [0.541, 5.714, 1.091], [5.563, 6.568, 10.229], [7.366, 7.076, 3.891], [1.735, 5.337, 6.456], [10.105, 0.027, 2.467], [5.193, 1.791, 4.237], [4.46, 2.663, 1.457], [4.406, 4.812, 7.897], [6.538, 0.262, 6.813], [0.197, 8.69, 0.182], [0.098, 0.62, 5.625], [2.815, 7.981, 9.547], [6.298, 3.893, 9.913], [1.721, 3.199, 0.439], [5.27, 9.075, 5.211], [1.906, 1.58, 3.152], [3.847, 1.678, 9.003], [10.105, 1.13, 10.315], [3.202, 5.851, 1.294], [2.008, 4.339, 3.301], [6.626, 9.887, 2.684], [9.866, 4.091, 9.907]], "Zn": [[2.522, 8.718, 7.693], [9.308, 1.495, 1.39], [3.432, 6.011, 5.624], [0.34, 6.648, 7.001], [5.589, 3.516, 5.212], [10.474, 2.364, 6.569], [1.003, 8.346, 4.569], [6.759, 1.086, 3.353], [9.379, 0.108, 4.297], [6.144, 2.345, 0.375], [3.696, 8.404, 3.965], [7.801, 9.392, 6.837], [9.276, 8.462, 9.543], [4.648, 7.338, 1.175], [1.878, 0.63, 4.887], [3.93, 6.435, 8.888], [6.489, 8.218, 9.69], [8.521, 0.882, 9.109], [5.485, 0.751, 8.41], [0.32, 2.667, 9.461], [3.685, 9.644, 10.071], [4.049, 4.492, 2.471], [9.614, 8.845, 1.702], [1.632, 6.227, 2.648], [8.388, 5.002, 6.043], [1.46, 10.512, 2.198], [1.062, 7.164, 9.913], [8.843, 5.375, 8.944], [8.749, 3.363, 3.822], [3.748, 1.857, 3.047], [7.634, 1.86, 6.447], [3.185, 1.932, 0.154], [1.02, 4.527, 4.904], [0.989, 3.025, 2.303], [2.548, 4.225, 7.868], [4.967, 0.503, 5.704], [0.046, 10.048, 7.142], [0.828, 10.386, 10.144]]}}, "run_times": ["r²SCAN response to a field in our DFT code, 4 runs (99 to 101 atoms): 24 to 29 s each on one H100."]}